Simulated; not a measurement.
{"formula": "La2RhSi3", "space_group": "P6/mmm", "property": "surface energy and work function", "of": {"face": "(0 0 0 1)", "terminations": ["2 La, with RhSi3 at 2.19 Å beneath it as cut", "RhSi3, with 2 La at 2.18 Å beneath it as cut"]}, "method": {"name": "r²SCAN on a slab", "program": "dft", "known_error": "In our r²SCAN tests, work functions were 0.2 eV too low on average and up to 0.7 (37 faces of 16 crystals), and five elements' mean surface energies within 21% of measurement; compounds' are untested."}, "notes": ["The surface stress is rough: in our test on one face of a metal, it went from 0.8 to 1.9 N/m with the mesh and the thickness.", "The cut breaks 30.2 La–Si (3.24 Å) and 10.1 La–Rh (3.24 Å) bonds per nm², for the two new faces together.", "The slab's two sides differ, so its energy and stress are their means, and any pair of numbers is in the order of the terminations.", "The slab is bare and stoichiometric. A learned potential (PET-OMat) chose its cut and starting positions, from which r²SCAN relaxed it, with its middle held. A reconstruction may have been missed, and no other thickness was tried."], "values": {"mean_surface_energy_J_per_m2": 1.7, "work_function_eV": [3.24, 5.15], "mean_tensile_surface_stress_averaged_over_directions_N_per_m": 1.2, "outer_atoms_move_out_from_slab_middle_A": [{"La": -0.16}, {"Si": 0.04, "Rh": -0.21}]}, "structure": {"cell": {"a": 8.293, "c": 4.37}, "sites": [["La", "1a", 0, 0, 0], ["La", "3f", 0.5, 0, 0], ["Rh", "2d", "1/3", "2/3", 0.5], ["Si", "6m", 0.1667, 0.3334, 0.5]], "relaxed_in": "r²SCAN", "starting_structure": "a calculated one from the Materials Project", "slab": {"atoms": 36, "thickness_A": 13.1, "surface_cell": {"a": 8.29, "b": 8.29, "gamma": 120.0}}}, "ground_state": {"method": "r²SCAN", "program": "dft", "energy_above_hull_meV_per_atom": 0, "magnetic_order": "none"}, "notes_on_the_results": {"notes": ["Another cut of this face gives 1.55 J/m², as the mean of its two sides.", "The remaining notes are on the crystal's structure and ground state.", "The crystal's relaxation began in space group P6_3/mmc with 24 atoms in the primitive cell, and ended within 0.03 Å of the higher symmetry of space group P6/mmm."]}, "run_times": {"this_property": ["The learned potential PET-OMat, first guess at the structure, which DFT may not use (12 atoms): 11 s on 4 vCPUs (AMD EPYC).", "The learned potential PET-OMat, screening and relaxations of candidate slabs, 3 runs (at most 112 atoms): from 26 s (1 face) to 2.3 min (11 faces) on 16 vCPUs (AMD EPYC), summing to 3.8 min.", "r²SCAN relaxation in a fixed cell, 4 runs (cell with vacuum, 6 steps): from 29 s (36 atoms, 25 k-points) to 65 s (48 atoms, 15 k-points) on 16 vCPUs (AMD EPYC), summing to 3.1 min.", "r²SCAN single point, 6 runs: from 30 s (36 atoms, 49 k-points, cell with vacuum) to 63 s (48 atoms, 49 k-points, cell with vacuum) on 16 vCPUs (AMD EPYC), summing to 4.2 min.", "r²SCAN single point (12 atoms, 735 k-points): 24 s on 4 vCPUs (AMD EPYC).", "Together these used 3.0 vCPU-hours.", "These runs were for 4 cuts of its faces together."]}}